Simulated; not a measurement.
{"series": "β-Hydride elimination from Et in M(O)Et3, in the gas", "what_changes": "the central atom, M", "about": "These values are gathered from the members' own records, and the series may have further members that aren't given here. A pair of members is compared in the methods that have both. The methods disagree on it if two put it in opposite orders, each by more than any stated margin, and it's otherwise too close to tell if one is within that margin. Signs are counted likewise. A percentage is null where the mean size is within the margin. Agreement between methods doesn't show that they're right.", "quantities": [{"quantity": "the reaction's enthalpy at 298 K, in kJ/mol", "methods_and_checks": ["Single points, in Gaussian bases, on PBE0-D3(BJ) structures, with shared vibrational and spin–orbit terms. CCSD(T) is in a triple-zeta basis, with MP2's correction to quadruple zeta. A member may never have been made. The check that follows covers only the members that are marked as within it. On 16 measured enthalpies of reductive elimination (of H2, CH4, SiH4 or a halogen, mostly from groups 13 and 14), ωB97M-V is off by a mean of 11 kJ/mol (3.7%), and passes the marks that were set beforehand."], "members": [{"member": "V(O)Et3", "ωB97M-V": 118.1, "PBE0-D3(BJ)": 130.4, "r²SCAN-D4": 127.9, "ωB97M(2)": 106.8, "CCSD(T)": 105.1}, {"member": "Nb(O)Et3", "ωB97M-V": 108.9, "PBE0-D3(BJ)": 124.8, "r²SCAN-D4": 120.5, "ωB97M(2)": 108.6, "CCSD(T)": 106.7}, {"member": "Ta(O)Et3", "ωB97M-V": 124.5, "PBE0-D3(BJ)": 138.2, "r²SCAN-D4": 132.3, "ωB97M(2)": 125.2, "CCSD(T)": 121.5}], "agreement": {"margin": 4.0, "all methods": {"on_each_member's_sign": {"agree": 3, "disagree": 0}, "on_each_pair's_order": {"agree": 2, "disagree": 0, "too_close_to_tell": 1}}, "PBE0-D3(BJ) against ωB97M-V": {"on_each_member's_sign": {"agree": 3, "disagree": 0}, "on_each_pair's_order": {"agree": 3, "disagree": 0}, "mean_difference": 14.0, "mean_absolute_difference_as_percent_of_the_mean_size": 11.9, "mean_absolute_difference_in_changes_between_members_as_percent_of_their_mean_size": 23.1}, "r²SCAN-D4 against ωB97M-V": {"on_each_member's_sign": {"agree": 3, "disagree": 0}, "on_each_pair's_order": {"agree": 3, "disagree": 0}, "mean_difference": 9.73, "mean_absolute_difference_as_percent_of_the_mean_size": 8.3, "mean_absolute_difference_in_changes_between_members_as_percent_of_their_mean_size": 24.4}, "ωB97M(2) against ωB97M-V": {"on_each_member's_sign": {"agree": 3, "disagree": 0}, "on_each_pair's_order": {"agree": 2, "disagree": 0, "too_close_to_tell": 1}, "mean_difference": -3.63, "mean_absolute_difference_as_percent_of_the_mean_size": 3.5, "mean_absolute_difference_in_changes_between_members_as_percent_of_their_mean_size": 76.9}, "CCSD(T) against ωB97M-V": {"on_each_member's_sign": {"agree": 3, "disagree": 0}, "on_each_pair's_order": {"agree": 2, "disagree": 0, "too_close_to_tell": 1}, "mean_difference": -6.07, "mean_absolute_difference_as_percent_of_the_mean_size": 5.2, "mean_absolute_difference_in_changes_between_members_as_percent_of_their_mean_size": 69.2}}}]}